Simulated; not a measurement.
{"property": "formation energy and charge levels of a defect in a 2D semiconductor or insulator", "host": "monolayer GaS (GaSe type)", "formula": "GaS", "defect": "an adatom of F", "symbol": "F_ad", "series": ["Adatoms on monolayer GaS, with what is put in changing", "Monolayers with F as an adatom, with the host changing"], "method": "Plane-wave PAW DFT in our DFT code, on a free-standing monolayer that repeats only in its plane, with no symmetry and no vibrations. r²SCAN+rVV10 made 95 rough relaxations in a cell of 48 sites at one k-point, from different sites, remade bonds, random moves and net spins, and from the lowest neutral shapes among 120 relaxations in the learned potential PET-MAD and in another. r²SCAN+rVV10 relaxed the lowest few at each charge in the main cell of 144 sites at Γ, and HSE06, which has no dispersion here, relaxed the lowest few of those, and each charge's shape at the next. r²SCAN+rVV10 also tried HSE06's lowest. rev-vdW-DF2 relaxed only r²SCAN+rVV10's lowest, or failing that HSE06's. Each of these three functionals has its own lattice, which is held. Forces were brought under 0.025 eV/Å. The charges from −2 to +2 were tried. The screened hybrid is a single point on HSE06's structure. It is r²SCAN with a share of exact exchange that follows the sheet's calculated screening, from 15% at short range to 100% at long range. Spin–orbit coupling is only in the values that name it, which are single points with any moment along the normal. Each listed charge's lowest state in the main cell was tested by our DFT code's search for lower electronic states. A charged cell is corrected to a lone defect by our own form of the dielectric-slab correction (after Komsa and others, Phys. Rev. X 4, 031044), with r²SCAN+rVV10's static polarisabilities and the far atoms' potentials.", "lab_check_and_known_error": "This kind missed its lab check for levels, sites and ionisation energies, and passed it for the type of doping. The levels were measured by tunnelling in Mo and W dichalcogenides on substrates, while these sheets are free, and are themselves uncertain by 0.1 to 0.35 eV. With spin–orbit shifts added, HSE06's one-electron levels missed 21 measured depths by 0.30 eV on average (14% of the gap, against a mark of 10%), mostly by being shallower, and ordered 87% of clearly different pairs rightly. Its charge transition levels missed 12 by 0.29 eV (15%), the screened hybrid's by 0.27 (14%), and both ordered only 55% rightly. HSE06 had the measured type of doping in 24 of 26 cases, and the site, shape or spin in 10 of 14, some of them measured on thicker crystals, and two hosts' ionisation energies missed by 3% on average. Before doubtful measurements were set aside those were 25 of 29, 10 of 15 and, for three hosts, 6%. No formation energy was checked against a measurement. In r²SCAN+rVV10, and mostly in Mo and W dichalcogenides, a cell about twice as large moved formation energies and levels by 0.02 eV on average (under 1% of the mean energy or gap), though a shallow carrier's can move by 0.2. In that functional VASP repeated 49 formation energies to 0.02 eV on average (0.7% of their mean size), and 99 levels to under 0.01 eV (0.3% of the gap). In 59 cases from across this kind, a search with three times the starts found an HSE06 state that was over 0.1 eV lower (4% of a typical gap) at 10 of 195 charges, by up to 0.85 eV, though at none in a Mo or W dichalcogenide.", "definitions": "A defect counts as named while its guests stay near their sites and no other atom leaves its own by most of a bond. Other defects of the same atoms, such as swaps, weren't searched in full. Charge transition levels are thermodynamic, between the lowest shapes and spins found at each charge, and include the weakly screened energy of charging a sheet in vacuum. Of the band gaps, only the screened hybrid's and G₀W₀'s have that energy too, so a level just beyond another method's edge (a negative depth) can be inside a free sheet's gap. The screened hybrid's depths can be a few tenths of an eV too large, as its gap is mostly wider than G₀W₀'s and lacks spin–orbit coupling. A substrate or a dielectric would narrow the gap, and make donors and acceptors shallower. A carrier spreads over the cell if its mean weight on the outer half of the atoms is over 60% of that on all. A charge that is only such a carrier isn't counted, and a method that doesn't hold a charge has no value for its levels. A defect that is positive at mid-gap acts as a donor, and one that is negative as an acceptor, while a neutral one may still be a deep trap. There two charges are given where a level lies within 0.1 eV, and a neutral defect's spread carrier counts as given up. The screening length is 2π times the in-plane polarisability. One-electron levels are Kohn–Sham eigenvalues above that method's valence band, aligned by the far atoms with no charge correction. They're among the ten bands on either side of the last filled one, less those that spread over the cell. Without spin or spin–orbit coupling each holds two electrons. HSE06's solid reservoirs have r²SCAN+rVV10's cells, which are scaled to its own minimum unless they hold layers, chains or molecules. In a limit that is rich in one of the host's elements, the monolayer sets the other's, and no further compound is considered. A method in which the monolayer is unstable against its elements has no such limits. Heights count from the bent sheet, and nearest atoms are in Å from the defect's middle, with z along the normal. Moments are Hirshfeld's. A small v is a vacancy.", "notes": ["In HSE06 and r²SCAN+rVV10 neutral F_ad is metastable, since the same atoms are lower as another defect, which is described at the end. No barrier between them was calculated, and no other neutral value is of that form.", "At the charge +2, r²SCAN+rVV10 didn't hold a further hole at the defect.", "At the charge -2, r²SCAN+rVV10 didn't hold a further electron at the defect."], "host_values": {"lattice_constants_Å": {"HSE06": [3.598], "r²SCAN+rVV10": [3.577], "rev-vdW-DF2": [3.61]}, "bonds_in_HSE06_Å": {"Ga–S": [2.33], "Ga–Ga": [2.46]}, "band_gap_eV": {"HSE06": 3.24, "screened hybrid": 4.29, "r²SCAN+rVV10": 2.81, "rev-vdW-DF2": 2.43, "r²SCAN+rVV10 with spin–orbit coupling": 2.8, "G₀W₀ from r²SCAN, on HSE06's structure": 4.25}, "valence_band_from_the_vacuum_eV": {"HSE06": -6.78, "screened hybrid": -7.34, "r²SCAN+rVV10": -6.49, "rev-vdW-DF2": -6.45, "r²SCAN+rVV10 with spin–orbit coupling": -6.49}, "static_screening_length_in_r²SCAN+rVV10_Å": 32.8, "carriers_trapped_by_the_perfect_sheet": {"about": "In the same cells and methods, the sheet with no defect was searched for a pair of holes or of electrons that traps itself, from joined atoms and broken bonds, and in HSE06 for a single carrier, from a few distortions. A positive depth means that they are lower trapped than in the band, and a negative one that the state is metastable. No barrier to trapping was calculated, and none of this was checked against a measurement.", "states": [{"carriers": "two electrons", "structure_in_HSE06": "Of the host's atoms, these have drawn together: Ga–Ga from 4.36 to 2.71 Å. Of the host's atoms, these have drawn apart: Ga–S from 2.33 to 3.26 Å and Ga–S from 2.33 to 3.27 Å.", "transition": "(0/-2)", "below_the_conduction_band_eV": {"HSE06": -0.64, "screened hybrid": -0.13, "r²SCAN+rVV10": -0.77}}, {"carriers": "a hole", "structure_in_HSE06": "No bond is made or broken. The largest moment is 0.12 μB, on Ga.", "transition": "(+1/0)", "above_the_valence_band_eV": {"HSE06": -0.27, "screened hybrid": 0.25}}, {"carriers": "two holes", "structure_in_HSE06": "Of the host's atoms, these have drawn apart: Ga–Ga from 2.46 to 4.32 Å.", "transition": "(+2/0)", "above_the_valence_band_eV": {"HSE06": -0.43, "screened hybrid": 0.01, "r²SCAN+rVV10": -0.83}}]}, "formation_energy_eV_per_formula_unit": {"HSE06": -1.55, "r²SCAN+rVV10": -1.46, "rev-vdW-DF2": -1.28}}, "formation_energy_when_neutral_eV": {"caution": "Some of these results are doubtful; see the notes after them.", "from F₂ gas": {"HSE06": -1.48, "r²SCAN+rVV10": -1.55, "rev-vdW-DF2": -1.42}, "notes_on_the_results": {"caution": ["In HSE06 the neutral adatom has moved one of the sheet's atoms 1.6 Å off its site, so this isn't a plain adatom's value. At the charge 0 the same atoms were 0.2 eV lower as another defect, in HSE06, which isn't counted."]}}, "energy_released_as_the_free_neutral_atom_joins_the_sheet_eV": {"HSE06": 2.25, "r²SCAN+rVV10": 2.41, "rev-vdW-DF2": 2.6}, "charge_with_the_Fermi_level_at_mid_gap": {"HSE06": "0", "screened hybrid": "0", "r²SCAN+rVV10": "0", "rev-vdW-DF2": "0 or -1"}, "charges_stable_within_the_gap": {"HSE06": [1, 0, -1], "screened hybrid": [1, 0, -1]}, "charge_transition_levels": [{"transition": "(+1/0)", "caution": "Some of these results are doubtful; see the notes after them.", "from_the_vacuum_eV": {"HSE06": -5.39, "screened hybrid": -5.55, "r²SCAN+rVV10": -5.43, "rev-vdW-DF2": -5.45, "r²SCAN+rVV10 with spin–orbit coupling": -5.43}, "above_the_valence_band_eV": {"HSE06": 1.39, "screened hybrid": 1.79, "r²SCAN+rVV10": 1.06, "rev-vdW-DF2": 1.0, "r²SCAN+rVV10 with spin–orbit coupling": 1.06}, "below_the_conduction_band_eV": {"HSE06": 1.85, "screened hybrid": 2.5, "r²SCAN+rVV10": 1.74, "rev-vdW-DF2": 1.43, "r²SCAN+rVV10 with spin–orbit coupling": 1.74}, "notes_on_the_results": {"caution": ["In HSE06 the neutral adatom has moved one of the sheet's atoms 1.6 Å off its site, so this isn't a plain adatom's value. At the charge +1 the same atoms were 1.5 eV lower as another defect, in r²SCAN+rVV10's rough search, which isn't counted. At the charge 0 the same atoms were 0.2 eV lower as another defect, in HSE06, which isn't counted."]}}, {"transition": "(0/-1)", "caution": "Some of these results are doubtful; see the notes after them.", "from_the_vacuum_eV": {"HSE06": -4.84, "screened hybrid": -4.82, "r²SCAN+rVV10": -4.85, "rev-vdW-DF2": -5.18, "r²SCAN+rVV10 with spin–orbit coupling": -4.85}, "above_the_valence_band_eV": {"HSE06": 1.94, "screened hybrid": 2.51, "r²SCAN+rVV10": 1.64, "rev-vdW-DF2": 1.27, "r²SCAN+rVV10 with spin–orbit coupling": 1.64}, "below_the_conduction_band_eV": {"HSE06": 1.3, "screened hybrid": 1.78, "r²SCAN+rVV10": 1.16, "rev-vdW-DF2": 1.16, "r²SCAN+rVV10 with spin–orbit coupling": 1.16}, "notes_on_the_results": {"caution": ["In HSE06 the neutral adatom has moved one of the sheet's atoms 1.6 Å off its site, so this isn't a plain adatom's value. At the charge 0 the same atoms were 0.2 eV lower as another defect, in HSE06, which isn't counted. At the charge -1 the same atoms were 1.2 eV lower as another defect, in r²SCAN+rVV10's rough search, which isn't counted."]}}], "agreement_of_the_methods": "HSE06, r²SCAN+rVV10 and rev-vdW-DF2 agree on the sign of the formation energy from the elements, and span 0.13 eV, or 8% of the largest. HSE06, screened hybrid, r²SCAN+rVV10 and rev-vdW-DF2 agree on its charge at mid-gap, though a level lies close to there. From the vacuum, the 4 functionals' (+1/0) levels span 0.16 eV, or 5% of HSE06's gap. From the vacuum, the 4 functionals' (0/-1) levels span 0.36 eV, or 11% of HSE06's gap.", "states": [{"charge": 1, "method": "HSE06", "net_spin_μB": 0, "structure": "One Ga lies 1.36 Å outwards from a site of Ga, with 1 F at 1.75 Å and 3 S at 2.27 (×2) and 2.31 Å. From it, that site's other neighbours are 1 Ga at 3.94 Å. One S lies 0.93 Å from the sheet's middle plane, with 4 Ga at 2.31, 2.44 and 2.57 (×2) Å. One F lies 1.73 Å outwards and 1.01 Å sideways from a site of S, with 1 Ga at 1.75 Å. From it, that site's other neighbours are 2 Ga at 4.23 Å. Those two sites are 2.33 Å apart. The sheet bends by 0.3 Å across the cell.", "Bader_charges_e": ["Ga +1.59", "S -1.01", "F -0.73"], "one_electron_levels_in_the_gap_eV": {"HSE06": ["2.93: empty, 58% on Ga, 41% on S", "3.12: empty, 62% on Ga, 38% on S"], "r²SCAN+rVV10 with spin–orbit coupling": ["2.45 (×2): empty", "2.67 (×4): empty", "2.74 (×2): empty"]}, "charge_correction_eV": 0.74, "nearest_atoms": ["Ga 0.81 0.47 2.62", "S -0.48 -0.28 0.86", "F -0.13 -0.07 3.99", "S 0.81 2.74 2.55", "S 2.78 -0.67 2.55", "Ga 0.50 0.29 -1.30", "Ga -0.93 -2.81 0.86", "Ga -2.90 0.60 0.86", "S -2.73 -3.58 2.11", "S -4.46 -0.57 2.11", "S -1.14 -0.66 -2.56", "S 0.71 -3.66 2.24", "S -2.81 2.44 2.24", "Ga -1.06 -2.80 -1.58", "Ga -2.96 0.48 -1.58"], "next_states_found": [{"higher_by_eV": {"HSE06": 0.19}, "net_spin_μB": 0, "structure": "One Ga lies 1.64 Å outwards from a site of Ga, with 1 F at 1.74 Å and 3 S at 2.29 Å. One Ga lies 0.88 Å outwards from a site of Ga, with 3 S at 2.20 Å. One F lies 2.32 Å beyond the sheet's outer plane of atoms, in line with a site of Ga along the normal, with 1 Ga at 1.74 Å. Those two sites are 2.46 Å apart, one above the other."}]}, {"charge": 0, "method": "HSE06", "net_spin_μB": 1, "structure": "One Ga lies 1.63 Å outwards from a site of Ga, with 1 F at 1.76 Å and 3 S at 2.29 Å. From it, that site's other neighbours are 1 Ga at 4.14 Å. One F lies 2.31 Å beyond the sheet's outer plane of atoms, in line with a site of Ga along the normal, with 1 Ga at 1.76 Å.", "largest_moments_μB": ["Ga 0.50", "S 0.12", "S 0.12", "S 0.12"], "Bader_charges_e": ["Ga +1.59", "F -0.74"], "one_electron_levels_in_the_gap_eV": {"HSE06": ["0.63: up, filled, 52% on Ga, 48% on S", "2.40: down, empty, 57% on Ga, 43% on S"], "r²SCAN+rVV10 with spin–orbit coupling": ["0.53: filled", "1.83: empty"]}, "nearest_atoms": ["Ga 0.00 0.00 2.88", "F 0.00 0.00 4.64", "S -1.94 -1.12 2.41", "S 0.00 2.24 2.41", "S 1.94 -1.12 2.41", "Ga 0.00 0.00 -1.26", "Ga -1.82 3.11 1.25", "Ga 3.60 0.03 1.25", "Ga 1.82 3.11 1.25", "Ga -3.60 0.03 1.25", "Ga 1.78 -3.13 1.25", "Ga -1.78 -3.13 1.25"]}, {"charge": -1, "method": "HSE06", "net_spin_μB": 0, "structure": "One Ga lies 1.54 Å outwards from a site of Ga, with 1 F at 1.77 Å and 3 S at 2.30 Å. From it, that site's other neighbours are 1 Ga at 3.59 Å. One F lies 2.24 Å beyond the sheet's outer plane of atoms, in line with a site of Ga along the normal, with 1 Ga at 1.77 Å.", "Bader_charges_e": ["Ga +1.57", "F -0.76"], "one_electron_levels_in_the_gap_eV": {"HSE06": ["0.00: filled, 63% on S, 37% on Ga", "0.09 (×2): filled, 65% on S, 35% on Ga", "0.84: filled, 51% on S, 49% on Ga"], "r²SCAN+rVV10 with spin–orbit coupling": ["0.09 (×4): filled", "0.84 (×2): filled"]}, "charge_correction_eV": 0.86, "nearest_atoms": ["Ga 0.00 0.00 2.82", "F 0.00 0.00 4.60", "Ga 0.00 0.00 -0.76", "S -1.97 -1.14 2.48", "S 0.00 2.27 2.48", "S 1.97 -1.14 2.48", "Ga 1.78 -3.09 1.22", "Ga 3.57 0.01 1.22", "Ga 1.79 3.08 1.22", "Ga -3.56 0.00 1.22", "Ga -1.79 3.08 1.22", "Ga -1.78 -3.09 1.22"]}], "lowest_neutral_shapes_of_the_search": [{"method": "r²SCAN+rVV10, roughly, in the small cell", "above_the_lowest_eV": 0.0, "net_spin_μB": 1, "structure": "One Ga lies 1.60 Å outwards from a site of Ga, with 1 F at 1.76 Å and 3 S at 2.28 Å. From it, that site's other neighbours are 1 Ga at 4.04 Å. One F lies 2.28 Å beyond the sheet's outer plane of atoms, in line with a site of Ga along the normal, with 1 Ga at 1.76 Å."}, {"method": "r²SCAN+rVV10, roughly, in the small cell", "above_the_lowest_eV": 1.15, "net_spin_μB": 1, "structure": "One F lies 1.62 Å beyond the sheet's outer plane of atoms, leaning from its nearest atom, with 1 S at 1.93 Å."}, {"method": "r²SCAN+rVV10, roughly, in the small cell", "above_the_lowest_eV": 1.36, "net_spin_μB": 1, "structure": "One F lies 0.64 Å beyond the sheet's outer plane of atoms, leaning from its nearest atom, with 1 Ga at 1.84 Å. Of the host's atoms, these have drawn apart: Ga–S from 2.33 to 3.38 Å."}], "the_same_neutral_atoms_as_another_defect": {"lower_by_eV": {"HSE06": 0.21, "r²SCAN+rVV10": 0.46}, "method": "HSE06", "net_spin_μB": 1, "structure": "One F lies in the sheet's middle plane, bridging two atoms, with 2 Ga at 2.05 Å."}, "run_times": ["r²SCAN+rVV10 single point in our DFT code (48 atoms): 14 s on 4 vCPUs (AMD EPYC).", "r²SCAN+rVV10 rough relaxations of the search, up to eight in turn, in our DFT code, 17 runs (49 atoms): 75 to 5,993 s each on 4 vCPUs (AMD EPYC, Intel Xeon).", "relaxations with a learned potential, and not DFT (49 atoms): 7 s on one shared H100.", "relaxations with the learned potential PET-MAD, and not DFT (49 atoms): 122 s on 16 vCPUs (AMD EPYC).", "r²SCAN+rVV10 single point in our DFT code, 5 runs (144 to 145 atoms): 40 to 272 s each on 16 vCPUs (AMD EPYC, Intel Xeon).", "r²SCAN+rVV10 relaxation in our DFT code, 9 runs (145 atoms): 74 to 661 s each on 16 vCPUs (AMD EPYC, Intel Xeon).", "HSE06 single point in our DFT code (144 atoms): 17 s on one H200.", "HSE06 relaxation in our DFT code, 8 runs (145 atoms): 14 to 38 s each on one H200.", "r²SCAN+rVV10 search for a lower electronic state in our DFT code, 4 runs (145 atoms): 158 to 353 s each on 16 vCPUs (AMD EPYC, Intel Xeon).", "HSE06 search for a lower electronic state in our DFT code, 4 runs (145 atoms): 39 to 53 s each on one H200.", "screened hybrid single point in our DFT code (144 atoms): 36 s on one H200.", "screened hybrid single point with a search for a lower electronic state in our DFT code, 3 runs (145 atoms): 54 to 126 s each on one H200.", "rev-vdW-DF2 single point in our DFT code (144 atoms): 67 s on 16 vCPUs (AMD EPYC).", "rev-vdW-DF2 relaxation with a search for a lower electronic state in our DFT code, 3 runs (145 atoms): 97 to 380 s each on 16 vCPUs (AMD EPYC, Intel Xeon).", "r²SCAN+rVV10 spin–orbit single point in our DFT code (144 atoms): 14 s on one H200.", "r²SCAN+rVV10 spin–orbit single point with a search for a lower electronic state in our DFT code, 3 runs (145 atoms): 13 to 34 s each on one H200."]}